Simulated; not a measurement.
{"reaction": "[Cu(C₃H₄N₂)(H₂O)₄]²⁺ + C₃H₄N₂ ⇌ [Cu(C₃H₄N₂)₂(H₂O)₃]²⁺ + H₂O", "what": "Binding of C₃H₄N₂, to give Cu(II) with 2 × imidazole, at a net charge of +2", "ligand": {"name": "imidazole", "as_a_neutral_molecule": "C₃H₄N₂", "SMILES_without_its_movable_protons,_and_with_its_donors_numbered": "c1c[n-:1]c[n:2]1"}, "about": "An equilibrium in water at 25 °C and infinite dilution, of the sort that decides what wet etches, cleans and polishes dissolve and keep in solution. A complex here has one central atom, and is given in its lowest form found, with whatever number of bound waters that has. Ions and ligands are crossed to fill series, so many of these species would really precipitate, polymerise or react further, or form too slowly to be seen, and none of that is considered.", "series": ["Binding of C₃H₄N₂, to give M(II) with 2 × imidazole, at a net charge of +2", "Binding of L, with a charge of 0, to give Cu(II) with 2 × L, at a net charge of +2", "Binding of C₃H₄N₂, to give Cu(II) with n × imidazole, at a net charge of +2"], "method": {"solvent": "There are two models of the water, both inside a continuum. The fuller one gives each solute 12 explicit outer waters, beyond any that are bound to its centre. The other has no outer waters. The continuum has no hydrogen bonds, and hydrates small or highly charged ions too weakly, so without outer waters a reaction that neutralises charge is often too favourable by many powers of ten.", "structures": "The learned potential OrbMol-v2, with a cheap continuum and corrections from DFT, searched the number of bound waters, the donors, the protons' places, the shape and the conformation. The lowest forms were then relaxed in B3LYP-D4 by PySCF, in C-PCM water with SMD's radii, with def2-SVP on H to F, def2-TZVP on heavier atoms (less the main groups' f functions), and diffuse functions on N, chalcogens and halogens. They were ranked by their free energy in ωB97M-V, the main method, less 8 kJ/mol for each bound water, which is our estimate of its gain from outer waters. The lowest was given outer waters, as were any close second and any likely form with one or two more bound waters, which may last only among outer ones. The lowest of those was then taken, by that method and the potential's vibrations, or by DFT's own where those were in doubt. It's used in every method. The model with no outer waters uses the form from which that cluster was begun, which needn't be its own lowest. Except under its clusters, a species is described below as it is with no outer waters.", "outer_waters": "The learned potential searched about 250 arrangements of the outer waters on that form, and B3LYP-D4 relaxed the whole of the likeliest cluster in which the solute keeps its protons and ligands. Its vibrations are from one-sided differences of DFT's forces, less the potential's estimate of their anharmonic error. A solute X has the chemical potential of X(H₂O)₁₂, less that of (H₂O)₁₂ at a twelfth of the liquid's concentration. One minimum so stands for the liquid's many arrangements. Bound waters may come off as it relaxes, which leaves more than 12 outer ones, and those further ones are subtracted at water's own chemical potential. The solute's conformation isn't searched again among the waters, so it may keep an inner hydrogen bond that they would really open. A free ligand, or an ion with only water's ligands, usually has the mean of two or three independent searches. Any CCSD(T) value with outer waters is ωB97M-V's, plus what CCSD(T) changes in the reaction without them, in which each proton is for this counted as H₃O⁺ less H₂O. There is none if a species has another form among the waters.", "free_energies": "All methods share the terms for nuclear motion: a rigid rotor with B3LYP-D4's unscaled harmonic vibrations, from differences of its forces, with Grimme's free-rotor entropy for modes under about 100 cm⁻¹. Small imaginary wavenumbers, which waters' nearly free turns often give, count as real. The terms include the spin's multiplicity and the symmetry number, which for a complex and its clusters is that of its donors on the nearest ideal polyhedron, halved if it's chiral and its ligand isn't. A linear complex has the whole molecule's, if that is larger. Other forms, conformers and orbital degeneracy aren't counted. Solutes are at 1 mol/L, and water is the pure liquid.", "energies": "Final energies are single points by PySCF, in the def2-TZVPD basis with density fitting, in SMD's continuum of water at 25 °C, with SMD18's radii for Br and I and at least 2 Å for each metal. Elements past Kr have def2's scalar-relativistic core potentials, and there is no other relativity, no spin–orbit coupling and no counterpoise correction. The second continuum is C-PCM, with 1.2 times the van der Waals radii (1.32 Å for H, and at least 2.4 Å for metals) and no surface tensions. The values in a vacuum are on the same structures. There most ions with two or more negative charges don't bind their last electrons, which only the basis holds in. Open shells are unrestricted. Several fillings of the centre's open shell were tried where its levels lie close.", "water": "With outer waters, a water molecule's chemical potential is the step from (H₂O)₁₂ to (H₂O)₁₃, by the means of about 16 searches of each. Without them, it's that of one molecule in the continuum, at 55.34 mol/L.", "properties": "Charges, spins and Wiberg's bond orders are of ωB97M-V's orbitals in SMD, in intrinsic atomic orbitals that are built on the free atoms' Hartree–Fock orbitals. The frontier levels are that calculation's too, where the lowest empty one is often a diffuse state, and the dipole is about the centre of mass.", "tests": "Of 464 species that were searched again with twice the starts, 13 came out over 14 kJ/mol lower with outer waters, which is 2.5 powers of ten in a constant, and 13 as much higher. The largest fall was 25 kJ/mol. Of 925 searches of outer waters on ions that had several, 1 ended over 25 kJ/mol above their middle one, or the lower of two. Such a stray is left out, but wouldn't be noticed in a complex with a ligand, which nearly always has only one. In 189 reactions with no outer waters, ωB97M-V/def2-QZVPPD was 2.9 kJ/mol from the main method on average (4.2% of their free energies' mean size). In 189 reactions with no outer waters, ωB97M-V by Psi4 was 0.9 kJ/mol from the main method on average (1.3% of their free energies' mean size).", "runs": "The runs below include those on rival forms, whose warnings needn't apply to the forms that are used."}, "results": [{"model": "with 12 outer waters", "equation": "[Cu(C₃H₄N₂)(H₂O)₄]²⁺ + C₃H₄N₂ ⇌ [Cu(C₃H₄N₂)₂(H₂O)₃]²⁺ + H₂O", "known_error": "Against 553 binding constants that were measured, or follow from measured constants, ωB97M-V's values with 12 outer waters were 2.5 powers of ten off on average (50% of their mean size), with a mean error of +1.8. The other methods' average misses were: PBE0-D3(BJ) 3.3, r²SCAN-D4 2.9, CCSD(T) 2.5 (on 131). Between like-charged cases that differ only in the ion or the ligand, the 2741 changes were off by 67% of their measured mean size, and 92% of the 1754 of a power of ten or more had the right sign. Within one oxidation state, the 2708 changes were off by 67% of their measured mean size, and 92% of the 1736 of a power of ten or more had the right sign. The check of ωB97M-V, whose marks were 2 powers of ten, 50% and 85%, was missed. For the 270 with a ligand that we class, like this one, as binding by one donor, the mean error was +0.3, with a standard deviation of 1.9. For the 78 with this case's charges, the mean error was +2.4, with a standard deviation of 1.8. For the 59 with this ion, the mean error was +2.8, with a standard deviation of 2.0. For the 24 with this ligand, the mean error was +1.0, with a standard deviation of 1.2.", "scatter": "Independent searches of one solute's outer waters scatter by about 6 kJ/mol, which here is a standard deviation of about 1.5 in the value.", "log₁₀ K of binding": {"ωB97M-V": 4.9, "PBE0-D3(BJ)": 3.9, "r²SCAN-D4": 4.8}, "agreement": "The 3 methods agree in sign, and span 1.0, or 20% of ωB97M-V's value. They share the structures and the model of the water, whose errors aren't in that spread."}, {"model": "with no outer waters", "equation": "[Cu(C₃H₄N₂)(H₂O)₄]²⁺ + C₃H₄N₂ ⇌ [Cu(C₃H₄N₂)₂(H₂O)₄]²⁺", "known_error": "Against 553 binding constants that were measured, or follow from measured constants, ωB97M-V's values with no outer waters were 9.3 powers of ten off on average (185% of their mean size), with a mean error of +9.3. The other methods' average misses were: PBE0-D3(BJ) 10.0, r²SCAN-D4 10.1, LC-ωPBE-D3(BJ) 10.4, CCSD(T) 9.1 (on 188). Between like-charged cases that differ only in the ion or the ligand, the 2741 changes were off by 121% of their measured mean size, and 93% of the 1754 of a power of ten or more had the right sign. Within one oxidation state, the 2708 changes were off by 120% of their measured mean size, and 93% of the 1736 of a power of ten or more had the right sign. The check of ωB97M-V, whose marks were 2 powers of ten, 50% and 85%, was missed. For the 270 with a ligand that we class, like this one, as binding by one donor, the mean error was +6.9, with a standard deviation of 5.1. For the 78 with this case's charges, the mean error was +4.3, with a standard deviation of 3.5. For the 59 with this ion, the mean error was +9.6, with a standard deviation of 5.4. For the 24 with this ligand, the mean error was +1.2, with a standard deviation of 1.1.", "log₁₀ K of binding": {"ωB97M-V": 5.6, "PBE0-D3(BJ)": 5.5, "r²SCAN-D4": 6.0, "LC-ωPBE-D3(BJ)": 6.2}, "agreement": "The 4 methods agree in sign, and span 0.7, or 13% of ωB97M-V's value. They share the structures and the model of the water, whose errors aren't in that spread.", "in_another_continuum": {"ωB97M-V in C-PCM": 7.3}}], "free_energy's_parts_kJ_per_mol": {"ωB97M-V energy in a vacuum": -210.7, "ωB97M-V SMD solvation": 129.4, "B3LYP-D4 nuclear motion, with spin and symmetry": 49.3, "total with no outer waters": -32.0, "ωB97M-V change to the model with outer waters": 3.8, "total with 12 outer waters": -28.2}, "species": [{"species": "[Cu(C₃H₄N₂)(H₂O)₄]²⁺", "spin": "doublet", "spins_tried": ["doublet"], "ωB97M-V_⟨S²⟩": 0.752, "coordination_number": 5, "shape": "square pyramidal", "opposite_each_other": ["H₂O and H₂O", "H₂O and ring N of C₃H₄N₂"], "bonds_to_the_centre": [{"donor": "ring N of C₃H₄N₂", "B3LYP-D4_lengths_Å": [1.955], "ωB97M-V_bond_orders": [0.29]}, {"donor": "H₂O", "B3LYP-D4_lengths_Å": [2.023, 2.034, 2.035, 2.239], "ωB97M-V_bond_orders": [0.17, 0.17, 0.17, 0.07]}], "ωB97M-V_charges_e": {"Cu": 1.45, "C₃H₄N₂": 0.19, "H₂O, on average": 0.09}, "ωB97M-V_spin_on_the_centre": 0.76, "the_ligands'_movable_protons_are_on": {"ring N": 1}, "most_positive_proton": {"on": "O", "ωB97M-V_charge_e": 0.444, "B3LYP-D4_bond_length_Å": 0.973}, "ωB97M-V_levels_eV": {"highest filled": -9.497, "lowest empty": -1.083}, "ωB97M-V_dipole_D": 8.21, "ωB97M-V_SMD_solvation_energy_kJ_per_mol": -839.6, "B3LYP-D4_zero_point_energy_kJ_per_mol": 452.0, "symmetry_number": 1, "searched": {"relaxations by the learned potential": 528, "constitutions ranked by DFT": 24, "forms that DFT began to relax": 9}, "other_forms": [{"form": "[Cu(C₃H₄N₂)(H₂O)₅]²⁺", "spin": "doublet", "shape": "octahedral", "donors": {"ring N of C₃H₄N₂": 1, "H₂O": 5}, "the_ligands'_movable_protons_are_on": {"ring N": 1}, "free_energy_above_it_with_no_outer_waters_kJ_per_mol": {"ωB97M-V": -1.1, "PBE0-D3(BJ)": 2.5, "r²SCAN-D4": -0.7, "LC-ωPBE-D3(BJ)": 5.8}}], "forms_compared_with_outer_waters": {"about": "Each is from its own search, and as DFT left it. Their free energies are by ωB97M-V and the learned potential's vibrations, and are unsure by about 10 kJ/mol. ", "forms": [{"form": "[Cu(C₃H₄N₂)(H₂O)₄]²⁺", "spin": "doublet", "shape": "square pyramidal", "donors": {"ring N of C₃H₄N₂": 1, "H₂O": 4}, "the_ligands'_movable_protons_are_on": {"ring N": 1}, "free_energy_kJ_per_mol": 0}, {"form": "[Cu(C₃H₄N₂)(H₂O)₅]²⁺", "spin": "doublet", "shape": "octahedral", "donors": {"ring N of C₃H₄N₂": 1, "H₂O": 5}, "the_ligands'_movable_protons_are_on": {"ring N": 1}, "free_energy_kJ_per_mol": 2}]}, "its_clusters_with_outer_waters": [{"hydrogen_bonds_given_to_the_outer_waters": 9, "hydrogen_bonds_taken_from_them": 2, "ωB97M-V_charge_on_them_e": 0.58, "B3LYP-D4_bonds_to_the_centre_Å": {"ring N of C₃H₄N₂": [1.974], "H₂O": [2.018, 2.025, 2.027, 2.316]}, "ωB97M-V_chemical_potential_less_that_with_no_outer_waters_kJ_per_mol": -31.3}]}, {"species": "C₃H₄N₂", "spin": "singlet", "the_ligands'_movable_protons_are_on": {"ring N": 1}, "most_positive_proton": {"on": "N", "ωB97M-V_charge_e": 0.364, "B3LYP-D4_bond_length_Å": 1.018}, "ωB97M-V_most_negative_donor's_charge_e": -0.49, "ωB97M-V_levels_eV": {"highest filled": -8.855, "lowest empty": 1.302}, "ωB97M-V_dipole_D": 5.42, "ωB97M-V_SMD_solvation_energy_kJ_per_mol": -39.2, "B3LYP-D4_zero_point_energy_kJ_per_mol": 186.9, "symmetry_number": 1, "searched": {"relaxations by the learned potential": 132, "constitutions ranked by DFT": 1, "forms that DFT began to relax": 1}, "its_clusters_with_outer_waters": [{"hydrogen_bonds_given_to_the_outer_waters": 1, "hydrogen_bonds_taken_from_them": 1, "ωB97M-V_charge_on_them_e": -0.06, "ωB97M-V_chemical_potential_less_that_with_no_outer_waters_kJ_per_mol": 12.3}, {"hydrogen_bonds_given_to_the_outer_waters": 1, "hydrogen_bonds_taken_from_them": 2, "ωB97M-V_charge_on_them_e": -0.07, "ωB97M-V_chemical_potential_less_that_with_no_outer_waters_kJ_per_mol": 14.3}, {"hydrogen_bonds_given_to_the_outer_waters": 1, "hydrogen_bonds_taken_from_them": 2, "ωB97M-V_charge_on_them_e": -0.08, "ωB97M-V_chemical_potential_less_that_with_no_outer_waters_kJ_per_mol": 11.4}]}, {"species": "[Cu(C₃H₄N₂)₂(H₂O)₄]²⁺", "spin": "doublet", "spins_tried": ["doublet"], "ωB97M-V_⟨S²⟩": 0.752, "coordination_number": 6, "shape": "octahedral", "opposite_each_other": ["H₂O and H₂O", "H₂O and ring N of C₃H₄N₂", "H₂O and ring N of C₃H₄N₂"], "bonds_to_the_centre": [{"donor": "ring N of C₃H₄N₂", "B3LYP-D4_lengths_Å": [1.987, 1.989], "ωB97M-V_bond_orders": [0.26, 0.26]}, {"donor": "H₂O", "B3LYP-D4_lengths_Å": [2.067, 2.076, 2.398, 2.425], "ωB97M-V_bond_orders": [0.15, 0.15, 0.06, 0.05]}], "ωB97M-V_charges_e": {"Cu": 1.39, "C₃H₄N₂, on average": 0.17, "H₂O, on average": 0.07}, "ωB97M-V_spin_on_the_centre": 0.75, "the_ligands'_movable_protons_are_on": {"ring N": 2}, "most_positive_proton": {"on": "O", "ωB97M-V_charge_e": 0.436, "B3LYP-D4_bond_length_Å": 0.972}, "ωB97M-V_levels_eV": {"highest filled": -9.327, "lowest empty": -0.547}, "ωB97M-V_dipole_D": 3.56, "ωB97M-V_SMD_solvation_energy_kJ_per_mol": -749.3, "B3LYP-D4_zero_point_energy_kJ_per_mol": 641.2, "symmetry_number": 2, "searched": {"relaxations by the learned potential": 440, "constitutions ranked by DFT": 22, "forms that DFT began to relax": 9}, "other_forms": [{"form": "[Cu(C₃H₄N₂)₂(H₂O)₃]²⁺", "spin": "doublet", "shape": "square pyramidal", "donors": {"ring N of C₃H₄N₂": 2, "H₂O": 3}, "the_ligands'_movable_protons_are_on": {"ring N": 2}, "free_energy_above_it_with_no_outer_waters_kJ_per_mol": {"ωB97M-V": 0.7, "PBE0-D3(BJ)": -2.5, "r²SCAN-D4": -0.4, "LC-ωPBE-D3(BJ)": -5.3}}], "B3LYP-D4_harmonic_wavenumbers_cm⁻¹": "28 41 46 52 62 74 80 94 98 114 119 127 147 160 162 166 174 182 198 203 226 227 265 281 300 328 352 374 386 480 503 620 622 628 648 659 664 689 691 760 761 857 864 891 892 932 933 961 965 1075 1077 1100 1102 1140 1142 1204 1207 1283 1284 1377 1379 1458 1461 1538 1543 1579 1580 1580 1582 1585 1586 3275 3277 3288 3291 3294 3296 3594 3598 3738 3742 3767 3768 3813 3817 3845 3846", "B3LYP-D4_atoms_Å": "Cu 0.000 0.000 0.000; C 2.671 1.539 2.808; C 1.938 1.615 1.651; N 1.220 0.444 1.506; C 1.511 -0.327 2.547; N 2.386 0.306 3.352; H 3.355 2.238 3.282; H 1.879 2.420 0.924; H 1.115 -1.321 2.742; C 1.969 2.401 -2.786; C 0.884 2.075 -2.013; N 1.164 0.907 -1.332; C 2.389 0.531 -1.678; N 2.901 1.414 -2.557; H 2.155 3.230 -3.464; H -0.064 2.594 -1.899; H 2.918 -0.347 -1.318; O -1.302 -0.949 1.310; O -1.378 1.930 0.508; O 0.999 -2.158 -0.308; O -1.328 -0.500 -1.503; H 2.770 -0.071 4.216; H 3.826 1.354 -2.979; H -1.931 -0.299 1.668; H -1.850 -1.633 0.892; H -0.812 2.658 0.809; H -1.828 2.283 -0.274; H 0.413 -2.785 -0.759; H 1.206 -2.586 0.538; H -1.203 0.007 -2.322; H -2.260 -0.371 -1.258", "its_clusters_with_outer_waters": [{"its_form_in_this_cluster": {"form": "[Cu(C₃H₄N₂)₂(H₂O)₃]²⁺", "spin": "doublet", "shape": "square pyramidal", "donors": {"ring N of C₃H₄N₂": 2, "H₂O": 3}, "the_ligands'_movable_protons_are_on": {"ring N": 2}}, "hydrogen_bonds_given_to_the_outer_waters": 6, "hydrogen_bonds_taken_from_them": 2, "ωB97M-V_charge_on_them_e": 0.38, "B3LYP-D4_bonds_to_the_centre_Å": {"ring N of C₃H₄N₂": [1.982, 1.992], "H₂O": [2.007, 2.038, 2.302]}, "ωB97M-V_chemical_potential_less_that_with_no_outer_waters_kJ_per_mol": -14.8}], "the_first_cluster's_B3LYP-D4_atoms_Å": "Cu 0.000 0.000 0.000; C 2.593 2.164 2.424; C 1.778 2.012 1.330; N 1.272 0.726 1.335; C 1.778 0.113 2.402; N 2.579 0.953 3.080; H 3.173 3.010 2.781; H 1.524 2.726 0.552; H 1.584 -0.914 2.699; C 1.678 1.792 -3.379; C 0.624 1.513 -2.547; N 1.079 0.721 -1.511; C 2.377 0.522 -1.707; N 2.769 1.156 -2.828; H 1.747 2.374 -4.294; H -0.414 1.821 -2.622; H 3.041 -0.054 -1.069; O -0.833 -1.170 1.446; O -1.542 1.701 0.161; O 0.482 -3.328 -1.156; O -1.120 -1.018 -1.317; H 3.099 0.721 3.947; H 3.716 1.156 -3.203; H -1.045 -0.687 2.295; H -1.635 -1.710 1.218; H -1.460 2.114 1.051; H -2.438 1.333 0.133; H -0.074 -2.521 -1.221; H 0.702 -3.394 -0.193; H -1.020 -0.906 -2.301; H -2.105 -1.027 -1.160; O -3.791 -1.161 -1.122; H -3.796 -1.805 -1.863; H -3.770 -1.720 -0.316; O 1.420 -1.551 -4.793; H 1.480 -2.150 -5.552; H 1.904 -2.013 -4.059; O 4.032 0.388 5.443; H 4.621 -0.380 5.371; H 3.477 0.195 6.215; O 0.790 -3.481 1.571; H 0.266 -2.659 1.683; H 0.140 -4.214 1.666; O -1.088 2.731 2.704; H -0.159 3.016 2.736; H -1.598 3.470 3.070; O 2.658 -2.749 -2.682; H 1.899 -3.004 -2.097; H 3.087 -3.584 -2.920; O -2.050 -4.503 -1.022; H -1.107 -4.234 -1.116; H -2.486 -4.080 -1.796; O -3.085 -2.972 -3.158; H -2.382 -2.408 -3.555; H -3.573 -3.349 -3.905; O -2.936 -2.784 0.918; H -3.283 -3.265 1.684; H -2.625 -3.475 0.275; O -1.111 -1.140 -3.975; H -0.190 -1.304 -4.318; H -1.436 -0.363 -4.455; O -1.336 0.165 3.698; H -1.290 1.112 3.429; H -2.239 0.036 4.024; O -1.007 -5.635 1.527; H -1.650 -5.704 2.249; H -1.543 -5.449 0.735"}], "run_times": ["a search by a learned potential (OrbMol-v2, with a cheap continuum), with single points by B3LYP-D4 in C-PCM water in PySCF, 3 runs (3 to 25 atoms): 18 to 647 s each on 8 vCPUs (AMD EPYC).", "relaxation of the likeliest forms by B3LYP-D4 in C-PCM water, in PySCF, 2 runs (25 to 31 atoms): 784 to 1,842 s each on 16 vCPUs (AMD EPYC).", "a search by a learned potential (OrbMol-v2, with a cheap continuum), with single points and forces by B3LYP-D4 in C-PCM water in PySCF, 2 runs (25 atoms): 387 to 611 s each on 8 vCPUs (AMD EPYC, Intel Xeon).", "relaxation of the likeliest forms by B3LYP-D4 in C-PCM water, in PySCF, 2 runs (3 to 9 atoms): 17 to 33 s each on 4 vCPUs (AMD EPYC).", "vibrations by B3LYP-D4 in C-PCM water, in PySCF, 2 runs (3 to 9 atoms): 5 to 77 s each on 4 vCPUs (AMD EPYC).", "def2-TZVPD single points in PySCF, in four functionals in SMD water, and in ωB97M-V also in C-PCM and a vacuum, 7 runs (3 to 25 atoms): 11 to 1,949 s each on 4 vCPUs (AMD EPYC, Intel Xeon).", "vibrations by B3LYP-D4 in C-PCM water, in PySCF, 2 runs (22 to 25 atoms): 600 to 1,110 s each on 16 vCPUs (AMD EPYC, Intel Xeon).", "a search of outer waters by a learned potential (OrbMol-v2, with a cheap continuum), 7 runs (45 to 67 atoms): 689 to 1,710 s each on 32 vCPUs (AMD EPYC, Intel Xeon).", "relaxation with outer waters by B3LYP-D4 in C-PCM water, in PySCF, 4 runs (58 to 67 atoms): 1,223 to 3,254 s each on 32 vCPUs (AMD EPYC).", "def2-TZVPD single points in PySCF, in three functionals in SMD water, 4 runs (58 to 67 atoms): 1,149 to 2,511 s each on 32 vCPUs (AMD EPYC, Intel Xeon).", "vibrations with outer waters by B3LYP-D4 in C-PCM water, in PySCF, 13 runs (45 to 67 atoms): 1,220 to 3,716 s each on 32 vCPUs (AMD EPYC, Intel Xeon).", "relaxation with outer waters by B3LYP-D4 in C-PCM water, in PySCF, 3 runs (45 atoms): 362 to 389 s each on 16 vCPUs (AMD EPYC, Intel Xeon).", "def2-TZVPD single points in PySCF, in three functionals in SMD water, 3 runs (45 atoms): 519 to 800 s each on 16 vCPUs (AMD EPYC, Intel Xeon).", "a search by a learned potential (OrbMol-v2, with a cheap continuum), with single points and forces by B3LYP-D4 in C-PCM water in PySCF, 2 runs (31 atoms): 470 to 810 s each on 16 vCPUs (AMD EPYC, Intel Xeon).", "def2-TZVPD single points in PySCF, in four functionals in SMD water, and in ωB97M-V also in C-PCM and a vacuum, 3 runs (28 to 31 atoms): 1,145 to 1,803 s each on 8 vCPUs (AMD EPYC, Intel Xeon).", "vibrations by B3LYP-D4 in C-PCM water, in PySCF, 2 runs (28 to 31 atoms): 1,214 to 1,422 s each on 32 vCPUs (AMD EPYC, Intel Xeon)."]}